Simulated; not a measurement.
{"material": "AlN with Mg on 4.17% of the cation sites and Ti on 4.17% of the cation sites, stress-free", "series": ["Wurtzites with 2 Mg on cation sites and 2 Ti on cation sites, in a cell of 48 formula units, stress-free: the host changes", "AlN with 2 X on cation sites and 2 Ti on cation sites, in a cell of 48 formula units, stress-free: the element X changes", "AlN with 2 Mg on cation sites and 2 X on cation sites, in a cell of 48 formula units, stress-free: the element X changes", "AlN with n Mg on cation sites and n Ti on cation sites, in a cell of 48 formula units, stress-free: the number n changes"], "method": "Plane-wave PAW DFT in our DFT code, with static nuclei, in a neutral periodic cell of 48 formula units, Al44Mg2Ti2N48. Structures were searched with the learned potential PET-MAD, which also proposed the steps, and relaxed on r²SCAN+rVV10's forces at the k-point (¼, ¼, ¼). Values in r²SCAN, PBEsol and LDA are each relaxed again in that functional, on its own lattice, and HSE06's are single points on the r²SCAN+rVV10 structures. Energies, gaps and charges are taken on four k-points that include Γ, after a search for lower electronic states, which also tries spin in the main method, and in the others if the gap is narrow. A gap is between the last filled and the first empty level there, a defect's included. The smooth cutoff is centred at 570 eV, or 510 eV in HSE06. The cell's size and c/a are free, and it keeps its hexagonal shape. The cations are in one fixed quasi-random arrangement. Coordinations are Hoppe's effective ones, with their weighted bond lengths. The dopants' and vacancies' sites aren't searched again in the reversed state, so it can differ in energy. Uniform reversal is a climbing elastic band on which the columns of atoms along c are held in step. The atoms are otherwise free. A barrier is its top over the starting state. That top wasn't tested for a second unstable direction, so a lower way may lie beside it. The polarisation is half the charge that a reversal moves along c, by Berry phases. Those phases, and the images' and the reversed state's energies, are at (¼, ¼, ¼). The steepest slope is the field along c at which the band's own path would run downhill throughout. Nothing is relaxed in a field, so it only estimates the intrinsic coercive field. Real films switch by nuclei and moving walls, at lower fields. The free path holds no atoms, and its barrier depends on the cell's size. It was searched with PET-MAD, on which its way between the saddles rests. The other methods have only the saddle that is highest in the main one.", "known_errors": ["The checks against measurements give mean differences, for r²SCAN+rVV10 unless another method is named. Our marks were set beforehand. A value's is in brackets, and changes between compositions or stresses have to be within 50% of their size, with 80% going the right way.", "The polarisation, against the remanent one of AlScN, AlBN, AlYN, AlGdN, GaScN and ZnMgO films: 7% off on 15 values (mark 10%); the changes are 37% off; 6 of 6 go the right way. This met our marks.", "The steepest slope of a uniform reversal's energy against its polarisation, in stress-free cells, against alloy films' coercive fields: 4.0 times as large on 9 values (mark 50%). This missed our marks. In clamped AlScN it's 6 times. Films switch by nuclei and moving walls.", "That slope's relative changes, against those of coercive fields: the changes are 39% off; 12 of 14 go the right way. This met our marks.", "Barriers have no measured values. Other dopants weren't checked, nor the effects of vacancies.", "VASP's r²SCAN+rVV10 differs by 1% on 6 barriers (of 228 meV per formula unit on average).", "In undoped crystals, on 24 barriers (of 409 meV per formula unit on average), the differences from the RPA are 3% for r²SCAN+rVV10, 4% for r²SCAN, 8% for PBEsol, 4% for LDA and 2% for HSE06.", "The free path is searched twice, the second time harder, and the lower sound one is kept. ", "Our DFT code warns that the Berry phases' mesh is coarse, but 2×2×4 k-points changed 7 polarisations by 0.2% at most.", "Another quasi-random arrangement of the dopants changed 12 uniform barriers by 4% on average, and 19 meV per formula unit at most."], "starting_state": {"r²SCAN+rVV10": {"a_A": 3.124, "c_A": 4.98, "c_over_a": 1.594, "mean_u": 0.3828, "least_and_most_buckling_of_a_column_A": [0.5, 0.61], "volume_per_cation_site_A3": 21.04, "by_element": {"Al": {"coordination": 4.0, "bond_A": 1.89, "bader_charge_e": 2.5}, "Mg": {"coordination": 4.0, "bond_A": 2.036, "bader_charge_e": 1.69}, "Ti": {"coordination": 4.0, "bond_A": 1.919, "bader_charge_e": 2.05}, "N": {"coordination": 4.0, "bond_A": 1.895, "bader_charge_e": -2.45}}}, "gap_eV": {"r²SCAN+rVV10": 3.31, "HSE06": 4.39}}, "uniform_reversal": {"by the layered hexagonal structure": {"motion": "Each buckled layer flattens, and buckles the other way.", "barrier_meV_per_formula_unit": {"r²SCAN+rVV10": 186.4, "r²SCAN": 195.2, "PBEsol": 156.5, "LDA": 154.1, "HSE06": 185.0}, "polarisation_uC_per_cm2": {"r²SCAN+rVV10": 132.4, "r²SCAN": 132.2, "PBEsol": 131.2, "LDA": 133.3}, "steepest_slope_as_a_field_there_and_back_MV_per_cm": {"r²SCAN+rVV10": [26.9, 26.6], "r²SCAN": [28.1, 27.8], "PBEsol": [23.3, 23.0], "LDA": [23.4, 23.1]}, "reversed_state's_energy_meV_per_formula_unit": {"r²SCAN+rVV10": 1.8, "r²SCAN": 1.8, "PBEsol": 1.7, "LDA": 1.8}, "r²SCAN+rVV10": {"anions'_mean_travel_against_the_cations_A": 1.167, "effective_charge_of_an_anion_over_that_travel_e": -2.98, "images": {"charge_switched_uC_per_cm2": [0.0, 8.4, 19.8, 36.7, 60.5, 92.0, 135.2, 172.6, 204.0, 227.9, 245.0, 256.4, 264.8], "energy_meV_per_formula_unit": [0.0, 15.8, 55.1, 111.3, 164.4, 186.4, 176.0, 186.5, 164.9, 112.0, 56.0, 17.3, 1.8], "largest_force_left_eV_per_A": 0.08}}, "top": {"r²SCAN+rVV10": {"a_A": 3.275, "c_A": 4.286, "c_over_a": 1.309, "mean_u": 0.5332, "least_and_most_buckling_of_a_column_A": [-0.15, -0.12], "volume_per_cation_site_A3": 19.91, "by_element": {"Al": {"coordination": 4.3, "bond_A": 1.923, "bader_charge_e": 2.52}, "Mg": {"coordination": 4.6, "bond_A": 2.052, "bader_charge_e": 1.7}, "Ti": {"coordination": 4.5, "bond_A": 1.968, "bader_charge_e": 2.07}, "N": {"coordination": 4.3, "bond_A": 1.929, "bader_charge_e": -2.47}}}, "gap_eV": {"r²SCAN+rVV10": 2.09, "HSE06": 3.08}}}}, "lowest_free_path_found": {"search": "PET-MAD relaxed 10 paths, towards 1 reversed state. The one that was kept, by its r²SCAN+rVV10 top, began as the route by the layered hexagonal structure, taken by single columns. It has 22 high summits in PET-MAD, of which r²SCAN+rVV10 refined 1.", "barrier_meV_per_formula_unit": {"r²SCAN+rVV10": 88.2, "r²SCAN": 84.7, "PBEsol": 85.9, "LDA": 89.2, "HSE06": 85.1}, "r²SCAN+rVV10": {"barrier_eV_per_cell": 4.23, "barrier_over_the_lowest_uniform_one": 0.47, "columns_at_the_top": {"under a fifth of the way": 7, "on their way": 1, "over four fifths of the way": 16}}, "top": {"r²SCAN+rVV10": {"a_A": 3.134, "c_A": 5.041, "c_over_a": 1.608, "mean_u": 0.5433, "least_and_most_buckling_of_a_column_A": [-0.63, 0.65], "volume_per_cation_site_A3": 21.45, "by_element": {"Al": {"coordination": 3.9, "bond_A": 1.885, "bader_charge_e": 2.5}, "Mg": {"coordination": 3.9, "bond_A": 2.032, "bader_charge_e": 1.69}, "Ti": {"coordination": 4.0, "bond_A": 1.918, "bader_charge_e": 2.05}, "N": {"coordination": 3.9, "bond_A": 1.89, "bader_charge_e": -2.45}}}, "gap_eV": {"r²SCAN+rVV10": 3.04, "HSE06": 4.09}}}, "changes": {"from": "AlN, stress-free", "the barrier to uniform reversal by the layered hexagonal structure, in meV per formula unit": {"r²SCAN+rVV10": -39.8, "r²SCAN": -39.6, "PBEsol": -38.0, "LDA": -40.0, "HSE06": -38.6, "methods_agree_on_the_sign": "yes"}, "the barrier on the lowest free path found, in meV per formula unit": {"r²SCAN+rVV10": -6.8, "r²SCAN": -6.7, "PBEsol": -6.6, "LDA": -6.8, "HSE06": -6.9, "methods_agree_on_the_sign": "yes"}, "the polarisation that reverses by the layered hexagonal structure, in μC/cm²": {"r²SCAN+rVV10": -2.6, "r²SCAN": -2.5, "PBEsol": -2.6, "LDA": -2.7, "methods_agree_on_the_sign": "yes"}}, "r²SCAN+rVV10_structure_at_the_top_by_the_layered_hexagonal_structure": {"cell_A": [[9.825, 0.0, 0.0], [0.0, 11.345, 0.0], [0.0, 0.0, 8.572]], "fractional_positions": {"Al": "0.0011 0.9999 0.9641; 0.1680 0.2486 0.9633; 0.9999 0.1673 0.2101; 0.1656 0.4162 0.2072; 0.9989 0.0006 0.4604; 0.1648 0.2494 0.4610; 0.0001 0.1666 0.7145; 0.1630 0.4154 0.7177; 0.9982 0.4998 0.9631; 0.1653 0.7522 0.9628; 0.0020 0.6656 0.2113; 0.1670 0.9176 0.2163; 0.9975 0.4999 0.4611; 0.1629 0.7508 0.4614; 0.0011 0.6655 0.7131; 0.1654 0.9176 0.7076; 0.3326 0.0002 0.9653; 0.4993 0.2473 0.9567; 0.3338 0.1671 0.2176; 0.4992 0.4142 0.2096; 0.5009 0.2485 0.4674; 0.3324 0.1645 0.7064; 0.3332 0.5004 0.9542; 0.5002 0.7520 0.9573; 0.3310 0.6665 0.2079; 0.4987 0.9192 0.2159; 0.5016 0.7520 0.4680; 0.3306 0.6699 0.7168; 0.5003 0.9193 0.7081; 0.6664 0.9993 0.9648; 0.8324 0.2492 0.9627; 0.6661 0.1670 0.2125; 0.8340 0.4141 0.2137; 0.6689 0.9994 0.4599; 0.8337 0.2480 0.4619; 0.6675 0.1637 0.7123; 0.8361 0.4153 0.7110; 0.6680 0.4994 0.9511; 0.8350 0.7516 0.9574; 0.8345 0.9192 0.2118; 0.6696 0.4990 0.4735; 0.8366 0.7525 0.4679; 0.6692 0.6687 0.7079; 0.8345 0.9191 0.7125", "Mg": "0.3324 0.9999 0.4613; 0.5011 0.4142 0.7181", "Ti": "0.3333 0.4995 0.4710; 0.6671 0.6656 0.2181", "N": "0.9995 0.0018 0.2269; 0.1646 0.2518 0.2276; 0.9996 0.1663 0.4800; 0.1616 0.4160 0.4800; 0.9996 0.0009 0.7312; 0.1660 0.2501 0.7304; 0.9997 0.1672 0.9781; 0.1667 0.4175 0.9778; 0.9998 0.4997 0.2278; 0.1667 0.7483 0.2280; 0.9992 0.6647 0.4792; 0.1551 0.9117 0.4769; 0.9992 0.4995 0.7302; 0.1651 0.7508 0.7300; 0.9988 0.6666 0.9787; 0.1648 0.9158 0.9818; 0.3329 0.0002 0.2201; 0.5014 0.2502 0.2316; 0.3315 0.1770 0.4763; 0.5026 0.4176 0.4734; 0.3320 0.9984 0.7357; 0.5007 0.2385 0.7273; 0.3331 0.1681 0.9825; 0.5005 0.4179 0.9821; 0.3316 0.5005 0.2311; 0.4971 0.7492 0.2310; 0.3333 0.6707 0.4798; 0.5108 0.9128 0.4777; 0.3226 0.5055 0.7260; 0.5010 0.7494 0.7272; 0.3342 0.6674 0.9777; 0.5012 0.9149 0.9811; 0.6677 0.0000 0.2265; 0.8336 0.2492 0.2288; 0.6687 0.1651 0.4779; 0.8344 0.4148 0.4768; 0.6685 0.9985 0.7318; 0.8331 0.2500 0.7294; 0.6671 0.1662 0.9803; 0.8320 0.4165 0.9814; 0.6672 0.4979 0.2342; 0.8370 0.7513 0.2314; 0.6688 0.6674 0.4770; 0.8342 0.9174 0.4779; 0.6782 0.5060 0.7249; 0.8347 0.7516 0.7267; 0.6676 0.6671 0.9809; 0.8341 0.9155 0.9802"}}, "run_times": ["one route's r²SCAN+rVV10 relaxations and elastic bands in our DFT code, with starts and steps from PET-MAD (96 atoms): 887 s on 8 vCPUs (AMD EPYC).", "a search for paths with PET-MAD, and its r²SCAN+rVV10 saddles in our DFT code, 2 runs (96 atoms): 2,309 to 3,809 s each on 16 vCPUs (AMD EPYC, Intel Xeon).", "r²SCAN+rVV10 single points in our DFT code, with a search for lower electronic states and Bader charges (96 atoms): 321 s on 16 vCPUs (AMD EPYC).", "the phases, bands and saddle relaxed again in r²SCAN, in our DFT code, with steps from PET-MAD (96 atoms): 441 s on 8 vCPUs (AMD EPYC).", "r²SCAN single points in our DFT code, with a search for lower electronic states (96 atoms): 171 s on 16 vCPUs (AMD EPYC).", "the phases, bands and saddle relaxed again in PBEsol, in our DFT code, with steps from PET-MAD (96 atoms): 337 s on 8 vCPUs (AMD EPYC).", "PBEsol single points in our DFT code, with a search for lower electronic states (96 atoms): 50 s on 16 vCPUs (AMD EPYC).", "the phases, bands and saddle relaxed again in LDA, in our DFT code, with steps from PET-MAD (96 atoms): 400 s on 8 vCPUs (AMD EPYC).", "LDA single points in our DFT code, with a search for lower electronic states (96 atoms): 40 s on 16 vCPUs (AMD EPYC).", "HSE06 single points in our DFT code, with a search for lower electronic states (96 atoms): 39 s on one H200.", "r²SCAN+rVV10 single points in our DFT code, with a search for lower electronic states and Berry phases (96 atoms): 265 s on 16 vCPUs (AMD EPYC).", "r²SCAN single points in our DFT code, with a search for lower electronic states and Berry phases (96 atoms): 231 s on 16 vCPUs (AMD EPYC).", "PBEsol single points in our DFT code, with a search for lower electronic states and Berry phases (96 atoms): 73 s on 16 vCPUs (AMD EPYC).", "LDA single points in our DFT code, with a search for lower electronic states and Berry phases (96 atoms): 41 s on 16 vCPUs (AMD EPYC)."]}